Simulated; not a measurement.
{"formula": "TaW4Mo5", "space_group": "P4/mmm", "property": "optical response and colour of a metal", "method": {"name": "r²SCAN", "program": "dft", "known_error": "In our tests on 21 metals, its reflectance near 633 nm missed the measured one by 4 percentage points in the median, but by 19 to 28 in copper, TiN and AuAl₂, and in an earlier test by 38 in VN."}, "notes": ["The spectrum is that of independent particles, without local fields or spin–orbit coupling. The free electrons' damping isn't calculated, but taken as 0.1 eV. The transitions between bands are smeared by 0.1 eV, and their lifetimes, which would smooth peaks and dips, are left out.", "A reflectance is a flat surface's at normal incidence, and the colour is that of its mirror reflection in daylight. They and ε are means over polarisations. The film is free-standing and has that mean ε, and the sunlight is AM1.5G. The sphere is far smaller than the wavelength, and a value for a range is a mean over photon energy.", "The lowest plasmon is taken as the first energy at which ε₁ rises through zero with an ε₂ under 2, or under 5 if that zero is sharp. The strongest peak of energy loss can lie far higher. Over 8 eV ε₁ often grazes zero, so the plasmon can be many eV wide, and another zero could have counted. Its energy hasn't been tested against measurement."], "values": {"unscreened_plasma_energy_of_free_electrons_eV": 6.69, "least_unscreened_plasma_energy_over_polarisations_eV": 6.23, "polarisation_of_plasmon_and_onset": "none, as they are those of the mean ε", "lowest_plasmon_eV": 12.27, "interband_onset_eV": null, "reflectance_percent": {"450 nm": 55, "550 nm": 54, "633 nm": 58, "650 nm": 59}, "permittivity_at_633_nm": {"ε1": -1.3, "ε2": 25}, "interband_ε2": {"0.5 eV": 37, "0.75 eV": 30, "1 eV": 34, "1.25 eV": 34, "1.5 eV": 32, "2 eV": 24, "3 eV": 24, "5 eV": 23}, "plasmonic_quality_−ε1/ε2_at_633_nm": 0.05, "colour_CIELAB": {"L*": 79, "a*": 3, "b*": 0, "C*": 3}, "sunlight_absorbed_by_an_opaque_piece_percent": 36, "daylight_through_a_10_nm_film_percent": 19, "width_of_hyperbolic_range_eV": 0.0, "absorption_of_a_small_sphere_in_water_um2_per_um3": {"400 to 700 nm": 10, "700 to 1350 nm": 4.1}, "mean_interband_ε2_from_800_to_2500_nm": 33}, "structure": {"cell": {"a": 3.169, "c": 15.877}, "sites": [["Ta", "1a", 0, 0, 0], ["W", "2g", 0, 0, 0.2013], ["W", "2g", 0, 0, 0.4005], ["Mo", "1d", 0.5, 0.5, 0.5], ["Mo", "2h", 0.5, 0.5, 0.1037], ["Mo", "2h", 0.5, 0.5, 0.3018]], "relaxed_in": "r²SCAN", "starting_structure": "a calculated one from the Alexandria database"}, "ground_state": {"method": "r²SCAN", "program": "dft", "energy_above_hull_meV_per_atom": 4, "magnetic_order": "none"}, "notes_on_the_results": {"notes": ["The free electrons' plasma energy is 6.69 eV (6.9 across c and 6.2 along c). The mean ε₁ first rises through zero at 2.05 eV, but with an ε₂ of 24 that is too damped to count as a plasmon. The lowest zero that is sharp, or has little loss, is the plasmon at 12.27 eV.", "Up to 8 eV, the mean ε₂ of the transitions between bands has a local peak of 25 at 4.8 eV. It is already over 1 at 0.3 eV, the lowest energy that is looked at, so no onset is given. A clear window, in which it stays under 1 just above the plasmon, is looked for only where the plasmon lies under 5 eV.", "The absorption of a small sphere of it in water has no strong, clear peak between 0.5 and 5 eV, but rises to 23 μm² per μm³ by 5 eV. The sphere's plasmon needs ε₁ near −3.5 and a small ε₂."]}, "run_times": {"this_property": ["r²SCAN single point with independent-particle optics (10 atoms, 392 k-points, 172 bands, k·p interpolation between the k-points): 2.9 min on 4 vCPUs (AMD EPYC)."]}}